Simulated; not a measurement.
{"formula": "Ca6IrTe2", "space_group": "P-62m", "property": "relaxed structure and formation energy", "method": {"name": "r²SCAN+rVV10", "program": "dft"}, "notes": ["A learned potential took the relaxation's first steps, and DFT finished it. No distortion of lower symmetry was looked for, except any that an order of spins or orbitals brings, so the crystal may be unstable against one.", "The values with spin–orbit coupling rest on a further run, with no atom moved. All the others leave it out.", "The hull is built from a list of measured and predicted phases of these elements, in the same method. Most of those were relaxed by a learned potential and then loosely by DFT, which in a few left the potential's cell as it was.", "In our tests the cohesive energies of 22 transition metals missed by 0.4 eV per atom on average, and a compound carries its elements' errors in proportion.", "The states at the Fermi level are averaged over about 0.1 eV.", "A label such as Ca1 counts that element's sites, in the structure's order.", "The formation energy is relative to fcc Ca, fcc Ir and trigonal Te.", "Our list of phases has no other structure of this formula, so none was compared."], "values": {"formation_energy_eV_per_atom": -0.903, "energy_above_hull_meV_per_atom": 87, "cohesive_energy_eV_per_atom": 3.78, "band_gap_eV": 0.0, "states_at_fermi_level_per_eV_per_atom": 0.27, "unenhanced_sommerfeld_coefficient_mJ_per_K2_per_mol_of_atoms": 0.63, "density_g_per_cm3": 4.33, "volume_Å3_per_atom": 29.33, "magnetic_order": "none", "formation_energy_with_spin_orbit_eV_per_atom": -0.894, "band_gap_with_spin_orbit_eV": 0.0, "states_at_fermi_level_with_spin_orbit_per_eV_per_atom": 0.29, "dimensions_of_bonding": 3, "is_polar": false, "nearest_neighbours_Å": {"Ca–Ir": 2.96, "Ca–Te": 3.23}, "neighbours": {"Ca1": "1 Ir at 3.22 Å, 4 Te at 3.39 Å and 6 Ca (4 at 3.59 and 2 at 3.82 Å)", "Ca2": "2 Ir at 2.96 Å, 2 Te at 3.23 Å and 8 Ca (2 at 3.36, 4 at 3.59 and 2 at 3.82 Å)", "Ir": "9 Ca (6 at 2.96 and 3 at 3.22 Å) [tricapped trigonal prism]", "Te": "9 Ca (3 at 3.23 and 6 at 3.39 Å)"}, "lowest_mixture_of_other_formulas": [{"formula": "CaTe", "space_group": "Fm-3m", "share_of_atoms": 0.444, "formation_energy_eV_per_atom": -1.927, "structure_is_from": "the Materials Project"}, {"formula": "Ca5Ir", "space_group": "Pnma", "share_of_atoms": 0.333, "formation_energy_eV_per_atom": -0.209, "structure_is_from": "the Materials Project"}, {"formula": "Ca3Ir", "space_group": "Pnma", "share_of_atoms": 0.222, "formation_energy_eV_per_atom": -0.29, "structure_is_from": "Alexandria"}], "energy_above_that_mixture_meV_per_atom": 87}, "structure": {"cell": {"a": 8.255, "c": 4.473}, "sites": [["Ca", "3f", 0.3896, 0, 0], ["Ca", "3g", 0.7647, 0, 0.5], ["Ir", "1a", 0, 0, 0], ["Te", "2d", "1/3", "2/3", 0.5]], "relaxed_in": "r²SCAN+rVV10", "before_relaxation": {"source": "a calculated one from the Alexandria database", "space_group": "P-62m", "cell": {"a": 8.343, "c": 4.502}, "sites": [["Ca", "3f", 0.3862, 0, 0], ["Ca", "3g", 0.7648, 0, 0.5], ["Ir", "1a", 0, 0, 0], ["Te", "2d", "1/3", "2/3", 0.5]]}}, "notes_on_the_results": {"notes": ["Through its 4 Te, Ca1 shares edges with 8 Ca, and corners with 16 Ca (Ca–Te–Ca 66 to 139°). Through its 2 Te, Ca2 shares edges with 2 Ca, and corners with 12 Ca (Ca–Te–Ca 66 to 139°). That count leaves out Ir.", "No moments survive from a start with parallel spins."], "on_the_method": {"known_error": "On compounds with a large volume per atom in our tests, it missed measured formation enthalpies by 0.06 eV per atom and volumes by 1.7% on average. Its competing phases and elements may have used any of our builds. Put on one zero, their energies agreed within 0.13 meV per atom in nine of ten, but about one magnetic run in fifty ended in another state."}}, "run_times": {"relaxation_and_ground_state": ["The learned potential PET-MAD, first guess at the structure, which DFT may not use (9 atoms): 12 s on 4 vCPUs (Intel Xeon).", "r²SCAN+rVV10 single point, 4 runs (9 atoms): from 12 s (200 k-points, light settings) to 52 s (45 k-points, spin-polarised) on 4 vCPUs (Intel Xeon), summing to 2.0 min.", "r²SCAN+rVV10 relaxation (9 atoms, 225 k-points, 5 steps): 11 s on 16 vCPUs (AMD EPYC).", "r²SCAN+rVV10 single point with band energies (9 atoms, 225 k-points, bands at 98 k-points): 11 s on 16 vCPUs (AMD EPYC).", "r²SCAN+rVV10 single point with density of states (9 atoms, 112 k-points, 896-point k-mesh for the density of states): 7 s on 16 vCPUs (AMD EPYC).", "r²SCAN+rVV10+SOC single point with density of states (9 atoms, 112 k-points, 896-point k-mesh for the density of states): 18 s on 16 vCPUs (AMD EPYC).", "Together these used 21 vCPU-minutes."]}}